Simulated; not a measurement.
{"formula": "Cu5O4(AsO4)2", "space_group": "P-1", "property": "electric field gradients and quadrupole couplings", "method": {"name": "r²SCAN", "program": "dft", "known_error": "In our tests on 74 crystals, none a known magnet or with a U, 83 quadrupole couplings lay typically 10% from the measured ones, but small ones can be far off, and in four salts with nearly degenerate d orbitals Fe's Mössbauer splittings were mostly 1.6 to 3 times too large."}, "notes": ["The gradients are for atoms at rest. Vzz is the tensor's principal value of largest size. A coupling is the size of eQVzz/h, for the isotope's tabulated quadrupole moment Q (Stone, IAEA, INDC(NDS)-0833, 2021). A site's number counts its element's sites in the structure's order.", "The gradients are those of the magnetic state, whose order, uneven filling of the orbitals or slight distortion can give a site a gradient or an asymmetry that the structure's symmetry forbids. Where it makes a site's atoms differ, the largest is given. An NQR line leaves out the hyperfine field of that order, which would split it.", "The remaining notes are on the crystal's structure and ground state.", "r²SCAN can choose the wrong magnetic order, or give one to a crystal that really has none."], "caution": "Some of these results are doubtful; see the notes after them.", "structure": {"cell": {"a": 5.965, "b": 6.039, "c": 7.059, "alpha": 110.98, "beta": 97.99, "gamma": 106.15}, "sites": [["Cu", "1a", 0, 0, 0], ["Cu", "2i", 0.3251, -0.0029, 0.3428], ["Cu", "2i", 0.3323, 0.4985, 0.3182], ["As", "2i", 0.183, 0.4642, 0.8119], ["O", "2i", 0.0036, 0.6178, 0.7468], ["O", "2i", 0.0103, 0.1645, 0.783], ["O", "2i", 0.3119, 0.1708, 0.1771], ["O", "2i", 0.3332, 0.3959, 0.6197], ["O", "2i", 0.347, 0.64, 0.0573], ["O", "2i", 0.3551, 0.8187, 0.5007]], "relaxed_in": "r²SCAN", "starting_structure": "a calculated one from the Alexandria database"}, "values": {"sites": {"Cu1": {"Vzz_1e21_V_per_m2": -11.4, "asymmetry": 0.87, "Vzz_axis": "at 90° to its shortest bond (to O)", "isotope": "63Cu", "quadrupole_coupling_size_MHz": 60.5, "highest_NQR_line_MHz": 33.9}, "Cu2": {"Vzz_1e21_V_per_m2": -17.1, "asymmetry": 0.23, "Vzz_axis": "at 87° to its shortest bond (to O)", "isotope": "63Cu", "quadrupole_coupling_size_MHz": 91.1, "highest_NQR_line_MHz": 45.9}, "Cu3": {"Vzz_1e21_V_per_m2": -19.4, "asymmetry": 0.16, "Vzz_axis": "at 88° to its shortest bond (to O)", "isotope": "63Cu", "quadrupole_coupling_size_MHz": 103, "highest_NQR_line_MHz": 51.7}, "As": {"Vzz_1e21_V_per_m2": -8.11, "asymmetry": 0.53, "isotope": "75As", "quadrupole_coupling_size_MHz": 61.0, "highest_NQR_line_MHz": 31.9}, "O1": {"Vzz_1e21_V_per_m2": 13.4, "asymmetry": 0.84, "isotope": "17O", "quadrupole_coupling_size_MHz": 8.27, "highest_NQR_line_MHz": 2.25}, "O2": {"Vzz_1e21_V_per_m2": 12.4, "asymmetry": 0.96, "isotope": "17O", "quadrupole_coupling_size_MHz": 7.66, "highest_NQR_line_MHz": 2.04}, "O3": {"Vzz_1e21_V_per_m2": -9.94, "asymmetry": 0.61, "isotope": "17O", "quadrupole_coupling_size_MHz": 6.15, "highest_NQR_line_MHz": 1.74}, "O4": {"Vzz_1e21_V_per_m2": 13.2, "asymmetry": 0.89, "isotope": "17O", "quadrupole_coupling_size_MHz": 8.16, "highest_NQR_line_MHz": 2.2}, "O5": {"Vzz_1e21_V_per_m2": 14.5, "asymmetry": 0.25, "isotope": "17O", "quadrupole_coupling_size_MHz": 8.99, "highest_NQR_line_MHz": 2.66}, "O6": {"Vzz_1e21_V_per_m2": -7.33, "asymmetry": 0.42, "isotope": "17O", "quadrupole_coupling_size_MHz": 4.54, "highest_NQR_line_MHz": 1.32}}}, "ground_state": {"method": "r²SCAN", "program": "dft", "energy_above_hull_meV_per_atom": 68, "magnetic_order": "antiferromagnetic"}, "notes_on_the_results": {"notes": ["By Löwdin's projections, Cu1's d orbitals hold 9.23 electrons, and dxy + dx²−y² − (dxz + dyz)/2 − dz² is −0.51, with z along the axis of Vzz; Cu2's d orbitals hold 9.13 electrons, and dxy + dx²−y² − (dxz + dyz)/2 − dz² is −0.69, with z along the axis of Vzz; Cu3's d orbitals hold 9.12 electrons, and dxy + dx²−y² − (dxz + dyz)/2 − dz² is −0.70, with z along the axis of Vzz. These counts move charge from anions to cations, so they compare only between sites with like neighbours, and to about 0.03 electron. A positive imbalance makes Vzz more positive, but uneven p orbitals, which aren't counted, often outweigh it.", "Where the asymmetry is near 1, Vzz's sign and axis say little.", "The remaining notes are on the crystal's structure and ground state.", "Without a U, the gap in r²SCAN of a compound with moments on an open d shell can be several times too narrow."]}, "run_times": {"this_property": ["r²SCAN single point with electric field gradients (38 atoms, 100 k-points, spin-polarised): 95 s on 16 vCPUs (AMD EPYC).", "r²SCAN single point (38 atoms, 100 k-points, spin-polarised): 2.2 min on 16 vCPUs (AMD EPYC).", "Together these used 61 vCPU-minutes."]}}